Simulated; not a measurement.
{"formula": "LuBi2O4Br", "space_group": "P4/mmm", "property": "large polarons", "method": {"name": "r²SCAN, by Fröhlich's model and Feynman's solution of it, from the band masses, the Born charges and the vibrations at Γ", "program": "dft", "known_error": "In our tests on six simple semiconductors and halides, the electrons' coupling lay within 20% of the value that follows from measurements in five (listed by Devreese, arXiv:cond-mat/0004497) and was half of it in CuCl (whose measured phonon we took from memory), and holes, edges of d or f bands and compounds of Pb, Bi or Po weren't tested."}, "notes": ["Spin–orbit coupling is left out. Where an edge is made of the levels of Bi or Br, other than s levels, it can change that carrier's mass severalfold, and the other values change with the mass.", "Masses are in electron masses, at the polar phonons' energy from each band edge, and α is the Fröhlich coupling. The model leaves out short-range forces, which can trap a carrier whatever its α.", "The remaining notes are on the crystal's structure and ground state.", "The gap in r²SCAN is typically 20 to 30% too narrow, by our tests.", "With spin–orbit coupling a gap in r²SCAN is usually too narrow, so it needn't be nearer the real one than the gap without."], "structure": {"cell": {"a": 3.848, "c": 9.24}, "sites": [["Lu", "1a", 0, 0, 0], ["Bi", "2h", 0.5, 0.5, 0.2662], ["O", "4i", 0, 0.5, 0.1453], ["Br", "1b", 0, 0, 0.5]], "relaxed_in": "r²SCAN", "starting_structure": "a measured one from the Crystallography Open Database"}, "values": {"electron_frohlich_coupling": 1.37, "electron_polaron_binding_meV": 61, "electron_polaron_mass_m_e": 0.34, "hole_frohlich_coupling": 2.78, "hole_polaron_binding_meV": 128, "hole_polaron_mass_m_e": 2.0, "mean_longitudinal_polar_phonon_meV": 44}, "ground_state": {"method": "r²SCAN", "program": "dft", "energy_above_hull_meV_per_atom": 0, "magnetic_order": "none"}, "notes_on_the_results": {"notes": ["ε∞ is 5.38 and ε₀ is 23.0, and 1/ε∞ − 1/ε₀, as a mean over directions, is 0.142. The longitudinal polar modes that screen most lie between 12 and 68 meV. One mean stands for them only roughly.", "Electrons, at Γ: the conductivity mass is 0.26, and α uses ⟨√m⟩² = 0.27. Summed over the polar modes, α is 1.37, and with a mean phonon of 43 meV the length √(ħ/2mω) is 18.1 Å. The polaron is bound by 60.7 meV, and its mass is 0.34.", "Holes, at R: the conductivity mass is 1.0, and α uses ⟨√m⟩² = 1.1. Summed over the polar modes, α is 2.78, and with a mean phonon of 44 meV the length √(ħ/2mω) is 8.7 Å. The polaron is bound by 128 meV, and its mass is 2.0. With the band's anisotropy, the coupling adds to the polaron's mass, to first order, as α = 3.34 would in a round band. By direction and band, the masses run from about 0.54 to 4.1 or more, so one mass stands for them only roughly.", "Each band within 0.12 eV of an edge is calculated out to 0.4 Å⁻¹ from it, and interpolated smoothly between the calculated directions. The conductivity mass is from the carriers' mean squared speed in those bands, by Boltzmann's weights. Their kT is set to two fifths of the phonons' energy, so that a parabolic band's current would be carried at that energy.", "For the coupling and the range of masses, a band is taken as a parabola in each direction, which understates α and the polaron's mass where it flattens further out. Where it doesn't reach the phonons' energy, the parabola is fitted where it comes nearest to that, and is rough. In the coupling, a split-off band counts by its Boltzmann factor at 300 K, or is left out if it's over 0.04 eV away and flat in some direction. A polaron's mass is the conductivity mass times the factor that Feynman's whole solution gives for the ellipsoid that best fits its band."]}, "run_times": {"this_property": ["r²SCAN DFPT Γ-point phonons, permittivity and Born charges with their ground state (8 atoms, 100 k-points, further k-points of its own for the field's response): 22 s on 16 vCPUs (AMD EPYC).", "r²SCAN single point with band energies, 5 runs (8 atoms, 72 k-points): from 6 s (bands at 11 k-points) to 10 s (bands at 56 k-points) on 4 vCPUs (AMD EPYC), summing to 37 s.", "r²SCAN single point with band energies (8 atoms, 72 k-points, bands at 169 k-points): 19 s on 4 vCPUs (Intel Xeon).", "Together these used 9.6 vCPU-minutes."]}}